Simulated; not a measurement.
{"formula": "RbPaOSe2", "space_group": "P2_1/m", "property": "Bader charges", "method": {"name": "r²SCAN+rVV10, with Bader's analysis of the density", "program": "our DFT code", "known_error": "In our tests on over 100 crystals, our DFT code's and VASP's mean charges of an element differed by 0.01 e in the median, and by about 0.3 e at most, in perchlorates, where our DFT code's match a calculation with all the electrons."}, "notes": ["A Bader charge is not an oxidation state: in a salt it's usually smaller, and in an alloy it also counts how the atoms share the space.", "Our own script averages the atoms' charges, and gives any maximum of the density on a bond between two like atoms of a non-metal or metalloid to those atoms.", "The values leave out spin–orbit coupling.", "The remaining notes are on the crystal's structure and ground state.", "Few compounds of Pa have been made, so a missing competing phase is likelier than usual.", "The gap in r²SCAN+rVV10 is typically 20 to 30% too narrow, by our tests.", "With spin–orbit coupling a gap in r²SCAN+rVV10 is usually too narrow, so it needn't be nearer the real one than the gap without."], "structure": {"cell": {"a": 7.732, "b": 4.278, "c": 9.234, "beta": 106.03}, "sites": [["Rb", "2e", 0.1886, 0.25, 0.3103], ["Pa", "2e", 0.305, 0.25, 0.8202], ["O", "2e", 0.0554, 0.25, 0.7638], ["Se", "2e", 0.663, 0.25, 0.3692], ["Se", "2e", 0.6897, 0.25, 0.9616]], "relaxed_in": "r²SCAN+rVV10", "starting_structure": "a calculated one from the Alexandria database"}, "values": {"mean_charges_e": {"Rb": 0.85, "Pa": 2.43, "O": -1.11, "Se": -1.08}, "mean_basin_volumes_Å3": {"Rb": 28.3, "Pa": 19.8, "O": 19.0, "Se": 39.7}}, "ground_state": {"method": "r²SCAN+rVV10", "program": "our DFT code", "energy_above_hull_meV_per_atom": 62, "magnetic_order": "none"}, "run_times": {"this_property": ["Our DFT code, r²SCAN+rVV10 single point with Bader charges (10 atoms, 140 k-points): 10 s on 16 vCPUs (AMD EPYC)."]}}